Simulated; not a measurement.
{"formula": "V7S12", "space_group": "C2/m", "property": "magnetic moments under pressure", "method": {"name": "r²SCAN+rVV10, from cells of slightly less and more volume with the shape and atoms relaxed, at 0 K", "program": "dft", "known_error": "In our tests of r²SCAN on three strongly magnetic metals, the net moment's fall with pressure was within 12% of the measured one in two of them, but three times too small in YFe₂, and in 29 crystals whose d ln m/d ln V was 1 or more, another meta-GGA found no magnetic order in half, and typically differed by a factor of two in the rest."}, "notes": ["Its molecules, chains or layers are only weakly bound to one another, so the modulus, and any slope per GPa, is rough.", "The remaining notes are on the crystal's structure and ground state.", "Without a U, r²SCAN+rVV10 can turn an insulating sulfide or selenide with moments into a metal, as r²SCAN did GaV₄S₈ in our tests, though most such metals had no gap in HSE06 either.", "r²SCAN+rVV10 can give a metal moments that are too large, or that the real one lacks, and can choose the wrong order.", "r²SCAN's large moments on V made several metals' volumes over 5% too large in our tests."], "caution": "Some of these results are doubtful; see the notes after them.", "structure": {"cell": {"a": 5.541, "b": 9.579, "c": 12.07, "beta": 98.89}, "sites": [["V", "2a", 0, 0, 0], ["V", "4i", 0.0817, 0, 0.2514], ["V", "8j", 0.0864, 0.3325, 0.2507], ["S", "4i", 0.2086, 0, 0.6271], ["S", "4i", 0.2899, 0, 0.8728], ["S", "8j", 0.2087, 0.166, 0.128], ["S", "8j", 0.209, 0.3348, 0.6277]], "relaxed_in": "r²SCAN+rVV10", "starting_structure": "a guess, made by putting other elements into another crystal's structure, and relaxing or resizing it with learned potentials"}, "values": {"log_moment_slope_with_log_volume": 2.1, "hydrostatic_bulk_modulus_GPa": 54.6}, "ground_state": {"method": "r²SCAN+rVV10", "program": "dft", "energy_above_hull_meV_per_atom": 33, "magnetic_order": "antiferromagnetic"}, "notes_on_the_results": {"notes": ["With 2% less and more volume (steps of 0.02 in ln V), and the shape and atoms relaxed, in the same magnetic order, the pressure changes by +1.21 and −0.97 GPa, which is a bulk modulus of 54.6 GPa. Each 1% of volume changes a by 0.22%, b by 0.20% and c by 0.57%, and the angles too.", "The integral of the spin density's size, which is 0.35 μB per atom, changes by −4.31% when squeezed and by +4.09% when stretched, so d ln m/d ln V is 2.10.", "Its elastic constants didn't settle whether the structure is mechanically stable, and these results are for it with its symmetry kept."]}, "run_times": {"this_property": ["r²SCAN+rVV10 relaxation in a fixed cell, 9 runs (38 atoms, 168 k-points, spin-polarised): from 2.0 min (2 steps) to 4.2 min (6 steps) on 16 vCPUs (AMD EPYC), summing to 25 min."]}}